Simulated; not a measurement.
{"formula": "Y2ZnAl2", "space_group": "P4/mbm", "property": "optical response and colour of a metal", "method": {"name": "r²SCAN", "program": "dft", "known_error": "In our tests on 21 metals, its reflectance near 633 nm missed the measured one by 4 percentage points in the median, but by 19 to 28 in copper, TiN and AuAl₂, and in an earlier test by 38 in VN."}, "notes": ["The spectrum is that of independent particles, without local fields or spin–orbit coupling. The free electrons' damping isn't calculated, but taken as 0.1 eV. The transitions between bands are smeared by 0.1 eV, and their lifetimes, which would smooth peaks and dips, are left out.", "A reflectance is a flat surface's at normal incidence, and the colour is that of its mirror reflection in daylight. They and ε are means over polarisations. The film is free-standing and has that mean ε, and the sunlight is AM1.5G. The sphere is far smaller than the wavelength, and a value for a range is a mean over photon energy.", "The lowest plasmon is taken as the first energy at which ε₁ rises through zero with an ε₂ under 2, or under 5 if that zero is sharp. The strongest peak of energy loss can lie far higher. Over 8 eV ε₁ often grazes zero, so the plasmon can be many eV wide, and another zero could have counted. Its energy hasn't been tested against measurement."], "caution": "The crystal's structure or ground state is in some doubt; see the notes after the results.", "structure": {"cell": {"a": 6.873, "c": 4.708}, "sites": [["Y", "4g", 0.1699, 0.6699, 0], ["Zn", "2b", 0, 0, 0.5], ["Al", "4h", 0.3639, 0.8639, 0.5]], "relaxed_in": "r²SCAN", "starting_structure": "a calculated one from the Alexandria database"}, "values": {"unscreened_plasma_energy_of_free_electrons_eV": 2.72, "least_unscreened_plasma_energy_over_polarisations_eV": 2.54, "polarisation_of_plasmon_and_onset": "along c", "lowest_plasmon_eV": 13.24, "interband_onset_eV": null, "reflectance_percent": {"450 nm": 52, "550 nm": 54, "633 nm": 53, "650 nm": 53}, "permittivity_at_633_nm": {"ε1": -0.38, "ε2": 19}, "interband_ε2": {"0.5 eV": 65, "0.75 eV": 34, "1 eV": 33, "1.25 eV": 35, "1.5 eV": 31, "2 eV": 20, "3 eV": 10, "5 eV": 8.2}, "plasmonic_quality_−ε1/ε2_at_633_nm": 0.02, "colour_CIELAB": {"L*": 78, "a*": -2, "b*": 1, "C*": 2}, "sunlight_absorbed_by_an_opaque_piece_percent": 43, "daylight_through_a_10_nm_film_percent": 23, "width_of_hyperbolic_range_eV": 0.0, "absorption_of_a_small_sphere_in_water_um2_per_um3": {"400 to 700 nm": 16, "700 to 1350 nm": 5.1}, "mean_interband_ε2_from_800_to_2500_nm": 37}, "ground_state": {"method": "r²SCAN", "program": "dft", "energy_above_hull_meV_per_atom": 68, "magnetic_order": "none"}, "notes_on_the_results": {"notes": ["The free electrons' plasma energy is 2.72 eV (2.5 across c and 3.1 along c). The plasmon is given for light polarised along c, where the crystal conducts best. That polarisation's ε₁ first rises through zero at 0.83 eV, but with an ε₂ of 27 that is too damped to count as a plasmon. The lowest zero that is sharp, or has little loss, is the plasmon at 13.24 eV.", "For light polarised along c, the ε₂ of the transitions between bands is already over 1 at 0.3 eV, the lowest energy that is looked at, so no onset is given. A clear window, in which it stays under 1 just above the plasmon, is looked for only where the plasmon lies under 5 eV.", "At 633 nm, by axis, ε is −0.59 + 23i across c and 0.06 + 13i along c. Depending on the polarisation, it reflects 56% across c and 46% along c, a contrast of 10 points.", "The absorption of a small sphere of it in water has no strong, clear peak between 0.5 and 5 eV, but rises to 69 μm² per μm³ by 5 eV. The sphere's plasmon needs ε₁ near −3.5 and a small ε₂.", "From 1.94 eV to 4.58 eV, ε₁ is negative for one polarisation and positive for another, and that is the widest of several such stretches. But to count as hyperbolic it has to be larger in size than ε₂ in both, and no such range is 0.05 eV wide. Within that stretch it comes nearest at 3.08 eV, where ε is −6.7 + 9.7i across c and 6.5 + 9.4i along c.", "The remaining notes are on the crystal's structure and ground state.", "The crystal lies 68 meV per atom above another structure of this formula, one from Alexandria in space group C2/m."]}, "run_times": {"this_property": ["r²SCAN single point with independent-particle optics (10 atoms, 300 k-points, 150-point k-mesh for the optics, 125 bands, k·p interpolation between the k-points): 2.1 min on 4 vCPUs (Intel Xeon)."]}}